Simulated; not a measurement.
{"material": "amorphous SiO₂/largely crystalline HfO₂ with an oxide layer of 50% La and 50% Sm", "family": "dipole layers between amorphous silica and largely crystalline hafnia", "design": {"dopant": "La", "codopant": "Sm", "share": 50}, "added_cations_1e14_per_cm2": {"La": 3.63, "Sm": 3.63}, "method": "Learned potentials made this structure. NEP89 quenched the two films, and PET-MAD relaxed them, and then, with every mass set to 25 u, melted the middle of the stack at 5000 K, held it at 3200 K for 4.5 ps, cooled it to 1400 K in 9 ps and then to 100 K, and relaxed it. r²SCAN in our DFT code at 500 eV (PAW, Γ point, dipole correction) then relaxed it for up to 12 steps, towards 0.12 eV/Å. Atoms tagged 0 stayed where the potentials put them, and those tagged 2 moved as one body. The undoped stacks' and crystalline oxides' values were calculated beforehand in our DFT code, with the same PAW files. A threshold shift is the vacuum step of a blank, which is the same stack with a layer of HfO₂, less this stack's. The learned potential is poor for open 4f shells, so it melted Y in place of Sm, and only the DFT relaxation tells the two apart. There Sm is trivalent, with its 4f electrons held in the core, so their levels are left out of the gap.", "check_against_measurements": "This method missed its check: for six elements, differences between mean shifts were 0.32 V off, where 0.25 was allowed and predicting no change gives 0.44. That supports a large change's direction, and not its size. The other quantities are unchecked. No measured shift was compared for Sm.", "limits": "There is no silicon channel, gate metal or fixed charge, and the layer was put at the interface by hand. The potentials have no explicit long-range electrostatics. PET-MAD's energies favour large dipoles more than r²SCAN's do, so it probably exaggerates differences between layers. The slab's free faces can set its gap. The melt's height is fixed by an assumed volume for each oxide, which the added thickness mostly repeats.", "note": "This is one small glass. Its step scatters from glass to glass by 0.6 to 1.2 V, depending on the layer, so only the mean of many is a prediction. A state's shares are as our DFT code divides it among the atoms, and another division would give other shares.", "caution": "Some of these results are doubtful; see the notes after them.", "zero_of_the_shifts": "The blank only adds HfO₂ to HfO₂, which should shift nothing, yet its vacuum step lies 0.26 ± 0.05 V from that of the stack with no layer, for an unknown cause. So the zero of these shifts is unsure by about that much, and those from the blank were mostly more negative than the measured ones.", "threshold_shift_of_all_cells_V": {"mean": -0.546, "standard_error": 0.072, "cells": 128, "mean_from_the_stack_with_no_layer": -0.282}, "r2SCAN": {"vacuum_step_hafnia_less_silica_eV": 0.899, "slab_gap_eV": 2.845, "highest_filled_state_shares": {"O": 0.94, "Si": 0.0, "Hf": 0.06, "Sm": 0.0, "La": 0.0}, "lowest_empty_state_shares": {"O": 0.62, "Si": 0.38, "Hf": 0.0, "Sm": 0.0, "La": 0.0}, "threshold_shift_V": -2.804, "largest_force_left_eV_per_angstrom": 0.115, "dopants": {"La": {"effective_coordination_number": 5.77, "oxygen_bond_angstrom": 2.452, "share_of_its_oxygens_on_Si": 0.35, "share_of_its_oxygens_on_Hf": 0.65}, "Sm": {"effective_coordination_number": 5.43, "oxygen_bond_angstrom": 2.323, "share_of_its_oxygens_on_Si": 0.24, "share_of_its_oxygens_on_Hf": 0.76}}, "Si_O_Si_bridges": 43, "oxygens_on_one_Si": 9, "O_O_bonds": 0}, "structure_from_the_learned_potentials": {"cell_angstrom": [10.5, 10.5, 29.0], "elements": "O O O O O Si O Si O O O O Si O Si O Si O Si O O O O Si O Si Si Si O Si O O O Si O Si Si O Si Si O O Si O O Si O Si O O O O O O O Si Si O O O O Si O O O O O O Si O O Si O Hf O O O O Hf Hf O O Hf O O Hf O O Hf O Hf O O O O O Hf O Hf O O O O O O O Hf O O O Hf Hf Hf O O Hf O Hf Hf O O O Hf Hf Hf O O O O O O Hf Hf Hf O O Hf O O O O O O Hf Sm O O La Sm La O O La O La Sm O O Sm O O O O O", "tags": "00010111010101100110000000010110111000000010110111001100010111111011110112222121121122112121222212112222122121122112121222111122211211121111121211111111111111111111", "positions_angstrom": [[1.98, 3.914, 7.84], [7.871, 2.614, 7.958], [5.545, 5.747, 6.462], [4.797, 7.837, 10.035], [4.013, 0.08, 5.882], [3.317, 2.335, 12.148], [3.579, 2.626, 10.434], [0.219, 2.704, 13.019], [9.98, 6.447, 5.08], [9.615, 3.706, 12.305], [4.756, 4.007, 8.23], [7.109, 9.937, 12.567], [0.583, 4.335, 8.57], [7.066, 9.17, 10.071], [3.528, 8.321, 10.932], [0.914, 9.46, 8.82], [7.845, 2.907, 6.343], [5.683, 1.522, 14.66], [2.03, 10.468, 9.428], [8.814, 4.104, 5.822], [8.344, 1.584, 5.508], [6.611, 7.559, 8.139], [1.002, 4.284, 5.426], [5.262, 9.753, 6.498], [1.362, 9.98, 6.306], [8.335, 0.04, 6.03], [10.143, 5.045, 5.921], [10.082, 0.547, 11.073], [5.351, 8.254, 5.874], [7.674, 6.455, 13.117], [1.064, 0.831, 10.429], [2.798, 0.661, 8.134], [4.595, 0.439, 17.384], [7.917, 9.081, 11.497], [1.78, 2.824, 12.487], [9.176, 7.733, 5.719], [5.084, 4.227, 6.66], [10.095, 8.07, 7.015], [2.203, 3.553, 6.252], [0.196, 9.522, 7.371], [6.27, 3.27, 6.092], [4.989, 9.603, 8.085], [5.726, 2.965, 13.879], [9.394, 0.018, 7.285], [8.965, 1.245, 10.125], [3.772, 3.875, 9.477], [2.123, 1.965, 5.947], [2.031, 5.842, 10.925], [10.195, 1.193, 12.586], [7.217, 5.25, 12.103], [6.756, 10.362, 6.369], [8.835, 9.25, 5.101], [1.926, 5.702, 12.501], [8.196, 7.566, 12.05], [10.26, 2.956, 8.742], [2.582, 0.539, 6.534], [6.294, 7.138, 6.592], [3.962, 8.297, 12.482], [7.734, 7.048, 5.911], [2.224, 7.406, 10.572], [7.968, 3.564, 10.345], [8.003, 3.841, 11.957], [5.771, 4.18, 14.957], [3.427, 5.212, 10.215], [3.139, 9.779, 10.337], [10.331, 5.324, 7.523], [4.421, 3.304, 12.905], [0.908, 5.086, 9.966], [8.754, 2.599, 9.302], [7.128, 2.88, 12.966], [3.7, 4.014, 5.844], [5.872, 8.615, 9.121], [0.545, 7.541, 17.98], [1.807, 7.414, 22.392], [5.304, 0.731, 23.92], [0.056, 1.045, 22.093], [5.304, 3.538, 23.858], [7.099, 0.699, 18.608], [8.808, 2.164, 22.387], [6.786, 7.885, 16.045], [9.122, 7.3, 19.871], [1.804, 0.732, 23.915], [9.54, 6.142, 18.205], [7.376, 9.776, 15.812], [5.308, 8.792, 23.866], [5.308, 7.416, 22.396], [0.253, 5.304, 16.47], [2.422, 10.327, 18.985], [3.558, 10.08, 23.491], [1.728, 7.893, 20.335], [0.058, 10.082, 23.489], [4.952, 10.288, 19.98], [3.556, 1.046, 22.1], [8.807, 5.979, 23.917], [5.302, 5.978, 23.919], [7.061, 8.824, 21.914], [0.317, 3.402, 19.714], [0.056, 6.298, 22.098], [6.785, 9.482, 19.793], [5.323, 6.385, 16.474], [1.805, 5.978, 23.913], [3.556, 6.299, 22.097], [1.803, 3.539, 23.852], [7.056, 6.299, 22.104], [5.28, 7.71, 20.289], [3.55, 3.568, 21.902], [0.054, 4.828, 23.482], [8.223, 6.614, 16.731], [0.056, 8.819, 21.911], [9.019, 2.3, 20.156], [9.167, 0.984, 18.468], [3.553, 4.828, 23.484], [5.305, 2.164, 22.391], [1.931, 2.317, 20.212], [3.442, 2.753, 17.681], [7.058, 10.082, 23.496], [5.174, 2.354, 20.232], [1.805, 2.163, 22.384], [5.189, 6.712, 18.535], [1.81, 8.79, 23.861], [8.805, 3.54, 23.856], [0.052, 3.57, 21.899], [2.01, 6.171, 17.383], [4.717, 4.214, 17.007], [10.487, 8.762, 19.574], [3.474, 7.894, 18.121], [7.055, 3.573, 21.905], [7.057, 1.049, 22.106], [8.808, 8.791, 23.869], [8.79, 4.285, 18.399], [0.831, 5.146, 18.999], [7.055, 4.829, 23.488], [3.694, 1.474, 19.222], [3.426, 8.891, 19.88], [6.531, 7.126, 14.063], [8.811, 0.732, 23.917], [6.382, 0.906, 16.645], [6.06, 4.979, 18.654], [8.809, 9.974, 19.97], [2.333, 7.334, 15.695], [0.258, 2.326, 18.012], [3.565, 8.822, 21.91], [6.51, 8.338, 18.106], [8.808, 7.418, 22.397], [3.046, 9.549, 16.583], [4.776, 8.834, 15.276], [1.724, 0.619, 15.768], [4.105, 6.5, 14.358], [1.634, 2.73, 16.319], [9.926, 10.455, 15.252], [6.3, 2.894, 17.203], [2.993, 4.677, 15.886], [0.401, 6.52, 14.323], [10.22, 9.969, 17.843], [8.4, 4.015, 16.018], [5.172, 10.029, 13.444], [9.478, 9.571, 11.25], [0.077, 2.873, 14.613], [6.99, 3.265, 19.527], [3.697, 0.861, 12.522], [8.72, 5.695, 14.094], [10.139, 8.5, 14.498], [3.612, 5.393, 18.341], [8.513, 1.608, 16.583]]}, "structure_after_r2SCAN": {"cell_angstrom": [10.5, 10.5, 29.0], "elements": "O O O O O Si O Si O O O O Si O Si O Si O Si O O O O Si O Si Si Si O Si O O O Si O Si Si O Si Si O O Si O O Si O Si O O O O O O O Si Si O O O O Si O O O O O O Si O O Si O Hf O O O O Hf Hf O O Hf O O Hf O O Hf O Hf O O O O O Hf O Hf O O O O O O O Hf O O O Hf Hf Hf O O Hf O Hf Hf O O O Hf Hf Hf O O O O O O Hf Hf Hf O O Hf O O O O O O Hf Sm O O La Sm La O O La O La Sm O O Sm O O O O O", "tags": "00010111010101100110000000010110111000000010110111001100010111111011110112222121121122112121222212112222122121122112121222111122211211121111121211111111111111111111", "positions_angstrom": [[1.98, 3.914, 7.84], [7.871, 2.614, 7.958], [5.545, 5.747, 6.462], [4.859, 7.915, 10.063], [4.013, 0.08, 5.882], [3.216, 2.429, 12.03], [3.437, 2.623, 10.31], [0.129, 2.913, 12.824], [9.98, 6.447, 5.08], [9.569, 3.868, 12.01], [4.756, 4.007, 8.23], [7.272, 10.121, 12.38], [0.583, 4.335, 8.57], [7.14, 9.288, 9.929], [3.514, 8.385, 10.854], [0.914, 9.46, 8.82], [7.845, 2.907, 6.343], [5.594, 1.789, 14.442], [2.005, 10.508, 9.412], [8.814, 4.104, 5.822], [8.344, 1.584, 5.508], [6.611, 7.559, 8.139], [1.002, 4.284, 5.426], [5.262, 9.753, 6.498], [1.362, 9.98, 6.306], [8.335, 0.04, 6.03], [10.143, 5.045, 5.921], [10.087, 0.657, 10.997], [5.351, 8.254, 5.874], [7.615, 6.62, 12.875], [1.049, 0.947, 10.328], [2.798, 0.661, 8.134], [4.518, 0.697, 17.087], [8.023, 9.2, 11.341], [1.703, 3.012, 12.35], [9.176, 7.733, 5.719], [5.084, 4.227, 6.66], [10.095, 8.07, 7.015], [2.203, 3.553, 6.252], [0.196, 9.522, 7.371], [6.27, 3.27, 6.092], [4.989, 9.603, 8.085], [5.651, 3.206, 13.648], [9.394, 0.018, 7.285], [8.903, 1.34, 10.132], [3.717, 3.895, 9.426], [2.123, 1.965, 5.947], [2.046, 5.918, 10.844], [10.171, 1.356, 12.473], [7.102, 5.446, 11.847], [6.756, 10.362, 6.369], [8.835, 9.25, 5.101], [1.928, 5.867, 12.417], [8.262, 7.666, 11.813], [10.26, 2.956, 8.742], [2.582, 0.539, 6.534], [6.294, 7.138, 6.592], [3.873, 8.408, 12.401], [7.734, 7.048, 5.911], [2.258, 7.453, 10.387], [7.885, 3.715, 10.183], [7.938, 4.055, 11.78], [5.652, 4.462, 14.661], [3.432, 5.236, 10.176], [3.135, 9.848, 10.297], [10.331, 5.324, 7.523], [4.365, 3.446, 12.634], [0.915, 5.124, 9.929], [8.731, 2.677, 9.294], [7.091, 3.098, 12.802], [3.7, 4.014, 5.844], [5.913, 8.654, 9.106], [0.515, 7.816, 17.658], [1.763, 7.707, 22.07], [5.261, 1.024, 23.598], [0.013, 1.337, 21.771], [5.26, 3.831, 23.536], [7.046, 0.993, 18.347], [8.764, 2.457, 22.065], [6.731, 8.142, 15.768], [9.09, 7.566, 19.542], [1.761, 1.024, 23.593], [9.514, 6.43, 17.88], [7.177, 10.069, 15.416], [5.264, 9.084, 23.544], [5.264, 7.708, 22.074], [0.21, 5.533, 16.167], [2.334, 10.568, 18.676], [3.514, 10.373, 23.169], [1.683, 8.154, 20.014], [0.015, 10.375, 23.167], [4.888, 10.561, 19.652], [3.512, 1.338, 21.778], [8.763, 6.272, 23.595], [5.258, 6.27, 23.597], [7.017, 9.116, 21.592], [0.26, 3.693, 19.408], [0.013, 6.59, 21.776], [6.729, 9.761, 19.502], [5.313, 6.635, 16.2], [1.761, 6.271, 23.591], [3.512, 6.591, 21.775], [1.759, 3.831, 23.53], [7.012, 6.592, 21.782], [5.256, 8.008, 19.974], [3.506, 3.861, 21.58], [0.01, 5.12, 23.16], [8.202, 6.87, 16.413], [0.012, 9.111, 21.589], [9.015, 2.544, 19.866], [9.137, 1.236, 18.184], [3.509, 5.121, 23.162], [5.262, 2.456, 22.068], [1.868, 2.59, 19.885], [3.444, 3.017, 17.39], [7.014, 10.374, 23.174], [5.076, 2.623, 19.921], [1.762, 2.456, 22.062], [5.159, 6.989, 18.245], [1.766, 9.082, 23.539], [8.762, 3.832, 23.534], [0.008, 3.862, 21.577], [2.002, 6.422, 17.141], [4.708, 4.486, 16.747], [10.458, 9.032, 19.257], [3.418, 8.109, 17.833], [7.011, 3.865, 21.582], [7.013, 1.342, 21.784], [8.764, 9.083, 23.547], [8.828, 4.563, 18.132], [0.84, 5.415, 18.66], [7.011, 5.122, 23.166], [3.619, 1.736, 18.933], [3.374, 9.152, 19.568], [6.5, 7.387, 13.763], [8.768, 1.025, 23.595], [6.307, 1.176, 16.408], [6.056, 5.273, 18.314], [8.772, 10.228, 19.646], [2.218, 7.589, 15.404], [0.194, 2.58, 17.732], [3.522, 9.114, 21.588], [6.494, 8.627, 17.798], [8.764, 7.71, 22.075], [2.865, 9.797, 16.277], [4.723, 8.971, 15.074], [1.56, 0.909, 15.395], [4.034, 6.688, 14.14], [1.573, 3.052, 16.03], [9.792, 10.736, 14.956], [6.284, 3.171, 16.874], [2.966, 4.996, 15.657], [0.288, 6.824, 14.122], [10.174, 10.23, 17.507], [8.39, 4.241, 15.759], [5.263, 10.193, 13.3], [9.593, 9.645, 11.088], [-0.125, 3.152, 14.381], [6.962, 3.508, 19.236], [3.555, 0.968, 12.462], [8.64, 5.798, 13.812], [9.878, 8.742, 14.208], [3.605, 5.645, 18.093], [8.455, 1.822, 16.306]]}, "notes_on_the_results": {"known_limit": "Where our DFT code holds a lanthanide's 4f shell in the core, it uses pslibrary's PAW files with an added f projector. That projector was set by agreement with VASP, so a repeat in VASP isn't wholly independent. "}, "run_times": ["melt and quench of 2 cells with the learned potential PET-MAD, 64 runs (164 atoms): 2,513 to 6,662 s each on 4 vCPUs (AMD EPYC, Intel Xeon).", "r²SCAN relaxation in our DFT code, 128 runs (164 atoms): 166 to 1,082 s each on 16 vCPUs (AMD EPYC, Intel Xeon).", "HSE06 single point in our DFT code, 4 runs (164 atoms): 564 to 1,004 s each on 16 vCPUs (AMD EPYC, Intel Xeon)."]}